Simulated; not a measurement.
{"property": "capture of carriers at a defect's level", "host": "silicon", "formula": "Si", "space_group": "Fd-3m", "defect": "Ge on a site of Si next to Se on a site of Si", "symbol": "Ge_Si–Se_Si", "level": "(+2/+1)", "series": ["Capture at the levels of Ge_Si–Se_Si in silicon", "Capture at the (+2/+1) level of Ge_Si in silicon, alone and with a neighbouring defect", "Capture at the (+2/+1) level of Se_Si in silicon, alone and with a neighbouring defect"], "method": "Every value is calculated by DFT, and not measured, in our plane-wave PAW DFT code. Each is under its method's name: the screened hybrid HSE06; DD-r²SCAN, which is r²SCAN with a share of 1/ε∞ = 0.089 of unscreened exact exchange; the middle-range hybrid HISS; or plain r²SCAN, whose gap is too narrow. The cell has 216 sites, on r²SCAN's lattice, with a shifted 2×2×2 k-mesh and smooth cutoffs centred on 300 eV (HSE06 and HISS) and 450 eV (DD-r²SCAN and r²SCAN). Each charge's start came from a search of many sites, shapes and spins in r²SCAN and HSE06, on an earlier build. HSE06 relaxed those starts. To find two states that a downhill path joins, one charge's structure is then given the other charge and relaxed. Each method relaxed both states at those spins, and followed each along the line through the minima, with closed shells kept unpolarised. Lower electronic states were searched for at both minima's structures, and not at the other points. The points take a looser SCF tolerance than the default, which moved a test's energy by under 0.2 meV. Where the carrier leaves its orbital on the defect, the difference of the two curves is extended as a straight line. Levels have Kumagai and Oba's correction (Phys. Rev. B 89, 195205), and count from that method's own band edges. Cross-sections follow Alkauskas, Yan and Van de Walle (Phys. Rev. B 90, 075202), on each method's anharmonic curves. All take HSE06's electron–phonon coupling with the bands within 26 meV of the edge, uncorrected for the cell's charge, and a point charge's Sommerfeld factor at HSE06's harmonic mean mass. That analysis is by our own code. There is no spin–orbit coupling, dispersion term, vibrational entropy or narrowing of the gap by vibrations.", "lab_check": {"result": "This kind missed most of the marks that were set before it was compared with measurements. Only its levels passed. The figures are HSE06's, mostly for Si, Ge and GaN, and no gate oxide or silicon nitride was checked.", "levels": "Passed in HSE06 and DD-r²SCAN, and missed in the other two. 55 of 57 were found, and missed by 0.13 eV on average (10% of the gap), and by up to 0.67. DD-r²SCAN's missed by 0.13, HISS's by 0.18 and r²SCAN's by 0.28. Differences within a host missed by 0.14 eV, which is 90% of their mean size, though those over 0.2 eV had the right sign in 93% of pairs. The only three in oxides (Ga₂O₃ and ZnO) were all about 0.4 eV too shallow (34 to 71% of their depth). HSE06's gaps of GaN and AlN are 8% too narrow, and the other hybrids' 5 to 16% too wide. Oxides' gaps may be further off.", "relaxation_energies": "Missed. 20 were too large by 0.17 eV on average (53% of the measured mean), as an offset and not a factor, and the other hybrids' were larger still. In GaN about 0.07 eV of that comes from how the measured ones are defined. Changes within a host were good to 28%, and those over 0.1 eV had the right sign in 96% of pairs. Ten phonon energies were 37% too low, largely as they leave out the ions beyond the cell.", "light": "Missed. All 16 energies were too low, by 0.45 eV on average (17%; DD-r²SCAN's missed by 12% and HISS's by 11%) and by up to 1.3 in ZnO, though changes over 0.2 eV within a host all had the right sign. Ten widths in GaN were within 11% on average, but their order was unreliable.", "cross_sections": "Missed badly. 30 of 44 got a value. The 16 that release under three times their relaxation energy were off by a median factor of 10, and by up to 10⁵. The other 14 were off by a median factor of about 6,000, and by up to 10¹⁰ or more, nearly all too low, as were all 7 at attractive centres.", "barriers": "Missed. The cross-sections' own had a value for only 11, which missed by 0.02 eV on average, or as much as their size. Of the 16 classical barriers on the curves, 8 were under 0.1 eV, and the rest were 0.12 to 2.3 eV. So a high barrier or a small cross-section here doesn't show that the real capture is slow."}, "known_error": "A random sample, of 69 levels of 25 defects, was repeated in HSE06 in a cell about twice as large, at one k-point. In gaps over 2 eV the levels moved by 0.3% of the gap on average, the relaxation energies by 1.5% of their mean and the barriers by 5% of theirs. In narrower gaps those were 1.3%, 7% and 27%, the last mostly in a few cases. Cross-sections typically moved under twofold, but at worst by over 10⁵ (in Ge). By the later, fuller set of those repeats, about one in nine distances between the minima, and one in seven Huang–Rhys factors, moved by 10% or more. Searching 26 crossings in all coordinates changed their barriers by about 20% of their mean, and lowered 5 by over 0.1 eV. In a small cell, VASP's HSE06 repeated 172 sums of the two relaxation energies to 0.3% of their mean in the wider gaps, and to 0.5% in the narrower. In one more it ended in another electronic state, and was 55% higher. A barrier that rests on an extended curve is rough. Searching 61 defects again, with three times the random moves, found a lower state at 7 of their 183 stable charges (4%).", "definitions": "Q is the mass-weighted distance along the straight line from the higher charge's minimum (x = 0) to the lower's (x = 1). A charge's relaxation energy is its energy at the other's structure above its own minimum. Its phonon energy is from the cell's curvature along Q about that minimum, and its Huang–Rhys factor counts the phonons in its relaxation. A barrier on the curves is the least classical energy at which the two states meet, with the carrier at its band's edge. Tunnelling or a crossing off the line can make a real activation energy far lower, and a repulsive centre's field adds to it. Marcus's is (released − λ)²/4λ, for the mean relaxation energy λ, where the two are within twofold. A capture is inverted if it releases more than the final charge's relaxation energy. Light's energies are vertical ones, between the level and that band's edge. They're given where they lie in the gap and both charges keep the carrier on the defect, and don't show that it glows. A width is at half height, for a Gaussian. It takes one vibration along the line for all those in the cell, and so is narrower than they would give wherever soft and stiff ones both take part. A cross-section is for direct capture by many phonons alone, into one final structure, and is the coefficient over √(3kT/m), with the density-of-states mass. It leaves out capture through excited or hydrogen-like states, other vibrations, Auger capture and light, so a real one can be far larger. The carrier is taken to be in its band, though many oxides trap holes by themselves. A host's atom between the sites, with an empty site beside it, has sometimes just swung aside by about 1 Å, with its bonds whole. A small v is a vacancy.", "band_gap_eV": {"HSE06": 1.14, "DD-r²SCAN": 1.15, "HISS": 1.42, "r²SCAN": 0.77}, "level_above_valence_band_eV": {"HSE06": 0.56, "DD-r²SCAN": 0.49, "HISS": 0.82, "r²SCAN": 0.24}, "distance_between_the_minima_u½Å": {"HSE06": 0.47, "DD-r²SCAN": 0.49, "HISS": 0.68, "r²SCAN": 0.46}, "longest_move_of_an_atom_Å": {"HSE06": 0.03, "DD-r²SCAN": 0.03, "HISS": 0.06, "r²SCAN": 0.03}, "states": [{"charge": 2, "net_spin_μB": 0, "structure_in_HSE06": "One Ge lies on a 4-fold site of Si, with 3 Si at 2.39 Å and 1 Se at 2.61 Å. One Se lies on a 4-fold site of Si, with 3 Si at 2.49 Å and 1 Ge at 2.61 Å. Those two atoms are 2.61 Å apart.", "relaxation_energy_eV": {"HSE06": 0.03, "DD-r²SCAN": 0.03, "HISS": 0.04, "r²SCAN": 0.03}, "phonon_energy_meV": {"HSE06": 32, "DD-r²SCAN": 32, "HISS": 26, "r²SCAN": 32}, "Huang_Rhys_factor": {"HSE06": 0.87, "DD-r²SCAN": 0.93, "HISS": 1.4, "r²SCAN": 0.82}}, {"charge": 1, "net_spin_μB": 1, "structure_in_HSE06": "One Ge lies on a 4-fold site of Si, with 3 Si at 2.38 Å and 1 Se at 2.65 Å. One Se lies on a 4-fold site of Si, with 3 Si at 2.50 to 2.51 Å and 1 Ge at 2.65 Å. Those two atoms are 2.65 Å apart.", "relaxation_energy_eV": {"HSE06": 0.03, "DD-r²SCAN": 0.03, "HISS": 0.03, "r²SCAN": 0.03}, "phonon_energy_meV": {"HSE06": 32, "DD-r²SCAN": 32, "HISS": 24, "r²SCAN": 32}, "Huang_Rhys_factor": {"HSE06": 0.87, "DD-r²SCAN": 0.93, "HISS": 1.3, "r²SCAN": 0.81}}], "electron_capture": {"reaction": "Ge_Si–Se_Si(+2) + e⁻ → Ge_Si–Se_Si(+1)", "centre": "attractive", "energy_released_eV": {"HSE06": 0.58, "DD-r²SCAN": 0.66, "HISS": 0.6, "r²SCAN": 0.54}, "barrier_rests_on_an_extended_curve_in": "HSE06, DD-r²SCAN, HISS and r²SCAN", "barrier_on_the_curves_eV": {"HSE06": "over 2.5", "DD-r²SCAN": "over 2.5", "HISS": "over 2.5", "r²SCAN": "over 2.5"}, "Marcus's_barrier_eV": {"HSE06": "over 2.5", "DD-r²SCAN": "over 2.5", "HISS": 2.37, "r²SCAN": 2.5}, "emitted_light_eV": {"HSE06": 0.55, "DD-r²SCAN": 0.63, "HISS": 0.57, "r²SCAN": 0.51}, "its_width_at_0_K_eV": {"HSE06": 0.07, "DD-r²SCAN": 0.07, "HISS": 0.06, "r²SCAN": 0.07}, "absorbed_light_that_frees_the_carrier_eV": {"HSE06": 0.6, "DD-r²SCAN": 0.69, "HISS": 0.64, "r²SCAN": 0.56}, "doubts_on_the_cross_section": "In HSE06 the capture releases over three times its relaxation energy, where one vibration gives far too little, and other routes usually take over. An attractive centre often captures much faster through its hydrogen-like states.", "direct_multiphonon_cross_section_at_300_K_cm²": {"HSE06": "under 1e-24", "DD-r²SCAN": "under 1e-24", "HISS": "under 1e-24", "r²SCAN": "under 1e-24"}, "in_HSE06": {"coupling_eV_per_u½Å": 0.034, "coupling_taken_at": "Ge_Si–Se_Si(+1)", "Sommerfeld_factor_at_300_K": 15.0}}, "hole_capture": {"reaction": "Ge_Si–Se_Si(+1) + h⁺ → Ge_Si–Se_Si(+2)", "centre": "repulsive", "energy_released_eV": {"HSE06": 0.56, "DD-r²SCAN": 0.49, "HISS": 0.82, "r²SCAN": 0.24}, "barrier_rests_on_an_extended_curve_in": "HISS", "barrier_on_the_curves_eV": {"HSE06": "over 2.5", "DD-r²SCAN": 1.89, "HISS": "over 2.5", "r²SCAN": 0.43}, "Marcus's_barrier_eV": {"HSE06": "over 2.5", "DD-r²SCAN": 1.79, "HISS": "over 2.5", "r²SCAN": 0.43}, "emitted_light_eV": {"HSE06": 0.53, "DD-r²SCAN": 0.46, "HISS": 0.78, "r²SCAN": 0.21}, "its_width_at_0_K_eV": {"HSE06": 0.07, "DD-r²SCAN": 0.07, "HISS": 0.07, "r²SCAN": 0.07}, "absorbed_light_that_frees_the_carrier_eV": {"HSE06": 0.59, "DD-r²SCAN": 0.52, "HISS": 0.85, "r²SCAN": 0.26}, "doubts_on_the_cross_section": "In HSE06 the capture releases over three times its relaxation energy, where one vibration gives far too little, and other routes usually take over.", "direct_multiphonon_cross_section_at_300_K_cm²": {"HSE06": "under 1e-24", "DD-r²SCAN": "under 1e-24", "HISS": "under 1e-24", "r²SCAN": 2.4e-21}, "in_HSE06": {"coupling_eV_per_u½Å": 0.0013, "coupling_taken_at": "Ge_Si–Se_Si(+2)", "Sommerfeld_factor_at_300_K": 0.042}}, "agreement_between_methods": {"the_level_lies": {"in the gap's lower half": "HSE06, DD-r²SCAN and r²SCAN", "in the gap's upper half": "HISS"}, "the_lower_barrier_on_the_curves_is": {"neither, within 0.05 eV or both too high": "HSE06 and HISS", "the hole's": "DD-r²SCAN and r²SCAN"}, "the_electron's_capture_is": {"inverted": "HSE06, DD-r²SCAN, HISS and r²SCAN"}, "the_hole's_capture_is": {"inverted": "HSE06, DD-r²SCAN, HISS and r²SCAN"}, "range_of_λ_among_the_hybrids_as_percent_of_its_mean": 19}, "atoms_in_HSE06": {"orbital_that_takes_the_carrier": "By Löwdin's projections at x = 0.5 and one k-point, which can make like atoms differ, it has 16% on Ge1 (mostly p), 12% on Si6 (mostly p), 12% on Si5 (mostly p), 10% on Si4 (mostly p) and 9% on Se1 (mostly s), and 14% on the half of the atoms that is furthest from the defect.", "bonds_and_near_distances_that_change_most_Å_from_+2_to_+1": ["Ge1–Se1 2.613 → 2.646", "Si4–Se1 2.488 → 2.506", "Si6–Se1 2.488 → 2.505", "Si5–Se1 2.488 → 2.504", "Si3–Ge1 2.392 → 2.376", "Si2–Ge1 2.392 → 2.376"], "columns": "atom | place at x = 0, in Å from the defect's middle | move to x = 1, in Å | moments at x = 0 and 1, in μB", "nearest_atoms": ["Ge1 | -0.75 0.75 0.75 | -0.02 0.02 0.02 | 0.00 0.12", "Se1 | 0.75 -0.75 -0.75 | 0.00 0.00 0.00 | 0.00 0.05", "Si1 | 0.80 2.04 2.04 | -0.01 0.00 0.00 | 0.00 0.01", "Si2 | -2.04 -0.80 2.04 | 0.00 0.01 0.00 | 0.00 0.01", "Si3 | -2.04 2.04 -0.80 | 0.00 0.00 0.01 | 0.00 0.01", "Si4 | 2.18 -2.18 0.70 | 0.01 -0.01 0.01 | 0.00 0.09", "Si5 | -0.70 -2.18 -2.18 | -0.01 -0.01 -0.01 | 0.00 0.09", "Si6 | 2.18 0.70 -2.18 | 0.01 0.01 -0.01 | 0.00 0.09"]}, "curves_in_HSE06": {"columns": "x | Q in u½Å | the cell's energy in eV above its own minimum, of Ge_Si–Se_Si(+2) | of Ge_Si–Se_Si(+1). Brackets mark a point that the curve leaves out, as one charge's electrons are changing their state there or before it, and a dash one that wasn't obtained.", "points": ["-9.52 | -4.52 | 2.608 | (3.018)", "-7.03 | -3.34 | 1.404 | (1.767)", "-4.62 | -2.20 | 0.602 | 0.872", "-2.24 | -1.06 | 0.140 | 0.291", "0.00 | 0.00 | 0.000 | 0.028", "0.25 | 0.12 | 0.002 | 0.016", "0.50 | 0.24 | 0.007 | 0.007", "0.75 | 0.36 | 0.016 | 0.002", "1.00 | 0.47 | 0.028 | 0.000", "3.25 | 1.54 | 0.294 | 0.140", "5.64 | 2.68 | 0.887 | 0.601", "8.08 | 3.84 | 1.819 | 1.401", "10.65 | 5.05 | 3.154 | 2.601"]}, "host_crystal": {"primitive_cell_Å": ["0.0000 2.7221 -2.7221", "-2.7221 -2.7221 0.0000", "0.0000 2.7221 2.7221"], "supercell_matrix": [[-3, -6, -3], [-3, 0, 3], [-3, 0, -3]], "nearest_image_Å": 16.3, "means_over_directions_in_HSE06": {"optical_permittivity": 11.22, "static_permittivity": 11.2}, "masses_of_one_band_and_valley_in_HSE06": {"electron": {"density_of_states": 0.32, "harmonic_mean": 0.26}, "hole": {"density_of_states": 0.57, "harmonic_mean": 0.22}}}, "run_times": ["HSE06 relaxation and search for lower electronic states in our DFT code, 3 runs (216 atoms): 29 to 36 s each on one H100.", "HSE06 in our DFT code: both charges' relaxations, the points of both curves, and the searches for lower electronic states (216 atoms): 297 s on one H100.", "HSE06 relaxation of the perfect supercell, and band edges in the primitive cell, in our DFT code (216 atoms): 23 s on one H200.", "HSE06 electron–phonon couplings with the band edges in our DFT code (216 atoms): 241 s on one H100.", "DD-r²SCAN in our DFT code: both charges' relaxations, the points of both curves, and the searches for lower electronic states (216 atoms): 655 s on one H100.", "DD-r²SCAN relaxation of the perfect supercell, and band edges in the primitive cell, in our DFT code (216 atoms): 22 s on one H200.", "HISS in our DFT code: both charges' relaxations, the points of both curves, and the searches for lower electronic states (216 atoms): 347 s on one H100.", "HISS relaxation of the perfect supercell, and band edges in the primitive cell, in our DFT code (216 atoms): 29 s on one H100.", "r²SCAN in our DFT code: both charges' relaxations, the points of both curves, and the searches for lower electronic states (216 atoms): 3,894 s on 32 vCPUs (AMD EPYC 9755).", "r²SCAN relaxation of the perfect supercell, and band edges in the primitive cell, in our DFT code (216 atoms): 46 s on 32 vCPUs (AMD EPYC)."]}